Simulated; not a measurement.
{"formula": "DyMn2", "space_group": "Cmcm", "property": "plasma frequency and Fermi velocity", "method": {"name": "r²SCAN", "program": "Our DFT code and BoltzTraP2 26.3.1", "known_error": "In our tests on 28 metals, its plasma frequencies missed the measured ones by 13% in the median and were mostly too high, most of all in the magnets Fe and FeSn, at 1.7 and 2.6 times the measured."}, "notes": ["BoltzTraP2 interpolated the bands from 1056 irreducible k-points. The sums over the Fermi surface are at 300 K, without spin–orbit coupling. The plasma frequency is Drude's, unscreened. All electrons are taken to have one mean free path λ, which isn't calculated. Correlations that make electrons heavier are left out.", "These are the figures of the magnetic order that is given, and can change much with that order.", "The remaining notes are on the crystal's structure and ground state.", "Dy is calculated as trivalent, with its 4f electrons held in the core, so their moment and levels are left out. Its PAW file is pslibrary's, regenerated with an added f projector that was set by agreement with VASP.", "A non-collinear magnetic order, of which none was calculated, may be lower.", "r²SCAN can give a metal moments that are too large, or that the real one lacks, and can choose the wrong order.", "r²SCAN's large moments on Mn made several metals' volumes over 5% too large in our tests."], "structure": {"cell": {"a": 5.534, "b": 9.407, "c": 8.945}, "sites": [["Dy", "8f", 0, 0.3299, 0.0633], ["Mn", "4a", 0, 0, 0], ["Mn", "4c", 0, 0.8177, 0.25], ["Mn", "8g", 0.2479, 0.0709, 0.25]], "relaxed_in": "r²SCAN", "starting_structure": "a calculated one from the Materials Project"}, "values": {"plasma_frequency_eV": 2.34, "rms_fermi_velocity_1e5_m_per_s": 2.26, "resistivity_times_mean_free_path_1e-16_ohm_m2": 21.7, "lowest_plasma_frequency_eV": 1.82, "highest_plasma_frequency_eV": 3.0, "resistivity_times_mean_free_path_along_best_axis_1e-16_ohm_m2": 13.9, "resistivity_times_mean_free_path_along_worst_axis_1e-16_ohm_m2": 33.2, "spin_polarisation_of_current_percent": 33}, "ground_state": {"method": "r²SCAN", "program": "our DFT code", "energy_above_hull_meV_per_atom": 12, "magnetic_order_without_4f_moments": "ferrimagnetic"}, "notes_on_the_results": {"notes": ["The plasma frequency is 3.00 eV along a, 2.04 along c and 1.82 along b, with a root mean square of 2.34.", "The resistivity times λ is 13.9 × 10⁻¹⁶ Ω m² along a, 27.7 along c and 33.2 along b, with a harmonic mean of 21.7.", "The mean plasma frequency is 1.91 eV for the majority spin and 1.36 eV for the minority spin, which add in squares. In these sums the two spins have 0.48 and 0.32 states per eV and atom, with root-mean-square velocities of 2.37 and 2.07 × 10⁵ m/s. With one relaxation time, the current's spin polarisation is 33%, in favour of the majority spin.", "The remaining notes are on the crystal's structure and ground state.", "The crystal's relaxation began in space group P6_3/mmc with 12 atoms in the primitive cell, and didn't keep that symmetry.", "The crystal lies 12 meV per atom above another structure of this formula, one from the Materials Project in space group Fd-3m.", "Its opposed Mn moments are equal, as in an antiferromagnet, and it counts as ferrimagnetic only because no symmetry relates their sites."]}, "run_times": {"this_property": ["Our DFT code, r²SCAN single point with band energies, 8 runs (12 atoms, 600 k-points, spin-polarised): from 31 s (bands at 70 k-points) to 70 s (bands at 320 k-points) on 16 vCPUs (AMD EPYC), summing to 7.5 min.", "BoltzTraP2, band interpolation and Boltzmann transport, 4 runs (12 atoms): from 5 s (19 bands, 70 irreducible k-points) to 16 s (20 bands, 1,056 irreducible k-points) on 4 vCPUs (AMD EPYC), summing to 35 s.", "Together these used 2.0 vCPU-hours."]}}